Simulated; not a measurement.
{"formula": "Ac3Bi2Te", "space_group": "Immm", "property": "plasma frequency and Fermi velocity", "method": {"name": "r²SCAN+rVV10", "program": "The DFT code and BoltzTraP2 26.3.1", "known_error": "In our tests on 28 metals, its plasma frequencies missed the measured ones by 13% in the median and were mostly too high, most of all in the magnets Fe and FeSn, at 1.7 and 2.6 times the measured."}, "notes": ["BoltzTraP2 interpolated the bands from 159 irreducible k-points. The sums over the Fermi surface are at 300 K, without spin–orbit coupling. The plasma frequency is Drude's, unscreened. All electrons are taken to have one mean free path λ, which isn't calculated. Correlations that make electrons heavier are left out."], "values": {"plasma_frequency_eV": 3.29, "rms_fermi_velocity_1e5_m_per_s": 6.99, "resistivity_times_mean_free_path_1e-16_ohm_m2": 32.6, "lowest_plasma_frequency_eV": 2.98, "highest_plasma_frequency_eV": 3.44, "resistivity_times_mean_free_path_along_best_axis_1e-16_ohm_m2": 29.7, "resistivity_times_mean_free_path_along_worst_axis_1e-16_ohm_m2": 39.1}, "structure": {"cell": {"a": 4.819, "b": 6.801, "c": 14.413}, "sites": [["Ac", "2a", 0, 0, 0], ["Ac", "4i", 0, 0, 0.3308], ["Bi", "4j", 0.5, 0, 0.1659], ["Te", "2d", 0.5, 0, 0.5]], "relaxed_in": "r²SCAN+rVV10", "starting_structure": "a calculated one from the Alexandria database"}, "ground_state": {"method": "r²SCAN+rVV10", "program": "dft", "energy_above_hull_meV_per_atom": 0, "magnetic_order": "none"}, "notes_on_the_results": {"notes": ["The plasma frequency is 3.44 eV along b, 3.43 along c and 2.98 along a, with a root mean square of 3.29. On their own k-mesh, these sums have 0.33 states per eV and atom at the Fermi level.", "The resistivity times λ is 29.7 × 10⁻¹⁶ Ω m² along b, 30.4 along c and 39.1 along a, with a harmonic mean of 32.6."]}, "run_times": {"this_property": ["r²SCAN+rVV10 single point with band energies (6 atoms, 192 k-points, bands at 65 k-points): 57 s on 4 vCPUs (Intel Xeon).", "r²SCAN+rVV10 single point with band energies, 2 runs (6 atoms, 192 k-points): 11 s (bands at 159 k-points) and 15 s (bands at 320 k-points) on 16 vCPUs (AMD EPYC).", "BoltzTraP2, band interpolation and Boltzmann transport, 2 runs (6 atoms, 3 bands): 6 s (65 irreducible k-points) and 8 s (159 irreducible k-points) on 4 vCPUs (Intel Xeon).", "Together these used 12 vCPU-minutes."]}}